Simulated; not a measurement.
{"material": "amorphous SiO₂/largely crystalline HfO₂ with an oxide layer of 50% Ra and 50% Th", "family": "dipole layers between amorphous silica and largely crystalline hafnia", "design": {"dopant": "Ra", "codopant": "Th", "share": 50}, "added_cations_1e14_per_cm2": {"Ra": 3.63, "Th": 3.63}, "method": "Learned potentials made this structure. NEP89 quenched the two films, and PET-MAD relaxed them, and then, with every mass set to 25 u, melted the middle of the stack at 5000 K, held it at 3200 K for 4.5 ps, cooled it to 1400 K in 9 ps and then to 100 K, and relaxed it. r²SCAN at 500 eV (PAW, Γ point, dipole correction) then relaxed it for up to 12 steps, towards 0.12 eV/Å. Atoms tagged 0 stayed where the potentials put them, and those tagged 2 moved as one body. The undoped stacks' and crystalline oxides' values were calculated beforehand in the DFT code, with the same PAW files. A threshold shift is the vacuum step of a blank, which is the same stack with a layer of HfO₂, less this stack's.", "check_against_measurements": "This method missed its check: for six elements, differences between mean shifts were 0.32 V off, where 0.25 was allowed and predicting no change gives 0.44. That supports a large change's direction, and not its size. The other quantities are unchecked. No measured shift was compared for Ra. No measured shift was compared for Th.", "limits": "There is no silicon channel, gate metal or fixed charge, and the layer was put at the interface by hand. The potentials have no explicit long-range electrostatics. PET-MAD's energies favour large dipoles more than r²SCAN's do, so it probably exaggerates differences between layers. The slab's free faces can set its gap. The melt's height is fixed by an assumed volume for each oxide, which the added thickness mostly repeats.", "note": "This is one small glass. Its step scatters from glass to glass by 0.6 to 1.2 V, depending on the layer, so only the mean of many is a prediction. A state's shares are as the DFT code divides it among the atoms, and another division would give other shares.", "zero_of_the_shifts": "The blank only adds HfO₂ to HfO₂, which should shift nothing, yet its vacuum step lies 0.26 ± 0.05 V from that of the stack with no layer, for an unknown cause. So the zero of these shifts is unsure by about that much, and those from the blank were mostly more negative than the measured ones.", "threshold_shift_of_all_cells_V": {"mean": -0.759, "standard_error": 0.076, "cells": 128, "mean_from_the_stack_with_no_layer": -0.494}, "r2SCAN": {"vacuum_step_hafnia_less_silica_eV": -0.101, "slab_gap_eV": 3.857, "highest_filled_state_shares": {"O": 0.95, "Si": 0.0, "Hf": 0.05, "Th": 0.0, "Ra": 0.0}, "lowest_empty_state_shares": {"O": 0.5, "Si": 0.08, "Hf": 0.05, "Th": 0.35, "Ra": 0.02}, "threshold_shift_V": -0.783, "largest_force_left_eV_per_angstrom": 0.543, "dopants": {"Ra": {"effective_coordination_number": 6.41, "oxygen_bond_angstrom": 2.818, "share_of_its_oxygens_on_Si": 0.25, "share_of_its_oxygens_on_Hf": 0.88}, "Th": {"effective_coordination_number": 4.99, "oxygen_bond_angstrom": 2.313, "share_of_its_oxygens_on_Si": 0.45, "share_of_its_oxygens_on_Hf": 0.64}}, "Si_O_Si_bridges": 42, "oxygens_on_one_Si": 12, "O_O_bonds": 0}, "structure_from_the_learned_potentials": {"cell_angstrom": [10.5, 10.5, 30.0], "elements": "O Si O O O O Si O O O Si O O Si O O Si Si Si O O Si O O O Si Si O Si O O O Si O O Si Si O O Si O Si O Si O O O O Si Si O O Si O O Si O O Si O O O O O O O Si O O O Si O O O Hf O O O O O Hf O O Hf O O Hf O O O Hf O O O Hf O O O Hf O Hf O O O O O O O O O O O Hf O O Hf Hf Hf O O Hf O O Hf Hf Hf Hf Hf Hf Hf O O O Hf Hf Hf O O O O O O Hf O Th Th O O Ra O O O Th O Th O O O Ra O Ra O O Ra", "tags": "01001000101100110111010010110011010010011000100000010010000101110110111111221222111211221221211221211122211212222211212222212122211111112111121211111111111111111111", "positions_angstrom": [[7.891, 5.193, 6.423], [9.261, 1.89, 10.755], [6.822, 0.282, 8.152], [1.609, 0.13, 8.103], [1.869, 2.081, 10.286], [0.536, 1.276, 5.981], [8.693, 3.921, 7.087], [8.406, 7.182, 8.124], [3.237, 7.0, 10.332], [0.491, 7.145, 8.016], [9.015, 4.728, 10.171], [7.791, 1.881, 9.959], [2.058, 3.404, 5.473], [9.74, 7.282, 9.063], [9.867, 6.092, 10.152], [7.05, 8.929, 10.038], [4.563, 2.6, 8.361], [2.812, 7.426, 11.823], [4.228, 7.353, 17.393], [7.588, 5.072, 10.77], [5.439, 8.671, 7.856], [0.76, 9.129, 10.989], [3.94, 5.146, 5.334], [1.858, 6.798, 5.743], [2.786, 4.653, 9.671], [4.308, 0.776, 6.033], [6.083, 5.624, 10.976], [1.225, 7.772, 11.773], [6.03, 9.64, 9.006], [7.02, 7.79, 5.95], [6.259, 9.955, 12.248], [1.121, 8.81, 19.39], [7.302, 1.797, 8.419], [10.113, 8.674, 9.907], [4.41, 7.724, 5.588], [0.564, 7.515, 6.42], [6.983, 8.582, 11.668], [9.622, 7.086, 5.792], [4.414, 2.258, 5.284], [2.89, 3.332, 10.598], [2.154, 9.751, 10.335], [1.221, 1.483, 8.905], [6.127, 2.892, 8.459], [3.434, 6.524, 6.07], [5.373, 4.48, 11.832], [3.928, 3.719, 7.407], [5.436, 10.142, 5.675], [4.317, 1.161, 7.624], [8.194, 6.815, 6.544], [3.628, 3.622, 5.818], [8.135, 2.38, 7.135], [2.932, 6.532, 13.167], [0.884, 2.815, 6.402], [3.536, 6.479, 7.68], [10.205, 1.244, 9.56], [1.424, 10.497, 6.481], [8.848, 4.271, 8.648], [2.868, 0.084, 5.745], [5.616, 8.594, 6.239], [1.335, 5.022, 15.321], [0.703, 9.109, 6.162], [6.176, 7.117, 11.699], [3.716, 0.818, 11.973], [4.803, 10.219, 9.938], [10.112, 3.799, 6.314], [4.244, 2.598, 9.963], [3.717, 5.94, 9.213], [1.507, 2.741, 7.918], [0.492, 10.221, 12.18], [3.417, 1.675, 14.657], [3.601, 9.993, 11.05], [5.305, 5.728, 9.518], [2.378, 3.426, 19.582], [8.343, 6.286, 18.935], [10.041, 0.614, 23.187], [8.293, 9.998, 22.9], [4.05, 0.903, 18.392], [6.541, 9.676, 24.711], [8.292, 7.274, 22.708], [8.288, 2.025, 22.7], [1.753, 6.793, 14.837], [0.943, 5.967, 19.049], [3.0, 5.953, 21.097], [4.79, 8.529, 24.289], [0.29, 8.042, 14.779], [6.735, 1.064, 20.874], [1.29, 8.53, 24.292], [1.289, 4.752, 22.902], [3.726, 8.746, 12.08], [4.79, 9.999, 22.897], [8.29, 3.276, 24.286], [8.702, 8.987, 19.67], [8.291, 4.75, 22.9], [8.726, 1.26, 12.125], [2.876, 10.034, 19.388], [3.041, 1.983, 24.656], [3.045, 7.234, 24.665], [5.833, 1.76, 16.555], [6.54, 5.863, 23.191], [1.311, 0.879, 18.962], [7.212, 1.701, 15.232], [10.169, 3.366, 20.805], [4.788, 4.751, 22.901], [6.537, 7.235, 24.659], [6.539, 1.984, 24.654], [7.709, 10.338, 15.157], [10.083, 0.731, 20.986], [4.786, 7.276, 22.705], [3.229, 8.48, 20.663], [4.788, 2.025, 22.7], [10.037, 1.982, 24.659], [1.29, 10.0, 22.899], [3.04, 0.614, 23.185], [1.287, 7.278, 22.71], [8.979, 1.384, 18.641], [9.672, 4.833, 19.53], [8.292, 8.528, 24.291], [10.122, 10.152, 19.006], [3.039, 9.676, 24.712], [1.287, 2.027, 22.702], [4.789, 3.276, 24.286], [10.042, 9.675, 24.715], [10.038, 7.233, 24.668], [1.296, 2.122, 20.582], [10.04, 5.866, 23.194], [1.445, 7.176, 20.582], [1.288, 3.278, 24.288], [6.542, 0.612, 23.184], [3.039, 5.866, 23.193], [8.432, 2.033, 20.522], [7.832, 3.731, 19.635], [1.746, 2.395, 16.721], [9.977, 6.341, 21.063], [7.962, 7.385, 20.554], [10.264, 1.874, 16.853], [4.721, 7.098, 20.576], [6.539, 4.424, 24.714], [6.427, 5.978, 21.087], [6.282, 2.471, 13.654], [2.931, 0.826, 21.017], [8.66, 2.733, 15.971], [10.039, 4.423, 24.716], [3.735, 1.888, 16.679], [3.038, 4.424, 24.716], [1.797, 1.588, 13.266], [9.503, 9.664, 14.022], [0.198, 1.186, 14.666], [10.133, 10.348, 17.004], [6.586, 9.871, 18.021], [4.262, 6.296, 18.678], [9.703, 3.47, 10.955], [10.321, 3.793, 17.914], [6.041, 1.556, 11.775], [8.383, 8.478, 12.44], [2.013, 4.607, 17.616], [5.616, 7.208, 16.614], [3.907, 8.837, 17.965], [4.094, 3.796, 16.906], [6.837, 4.952, 17.386], [6.2, 8.327, 20.068], [4.94, 2.972, 20.339], [2.946, 6.874, 16.439], [2.733, 3.487, 12.189], [4.404, 4.527, 14.103]]}, "structure_after_r2SCAN": {"cell_angstrom": [10.5, 10.5, 30.0], "elements": "O Si O O O O Si O O O Si O O Si O O Si Si Si O O Si O O O Si Si O Si O O O Si O O Si Si O O Si O Si O Si O O O O Si Si O O Si O O Si O O Si O O O O O O O Si O O O Si O O O Hf O O O O O Hf O O Hf O O Hf O O O Hf O O O Hf O O O Hf O Hf O O O O O O O O O O O Hf O O Hf Hf Hf O O Hf O O Hf Hf Hf Hf Hf Hf Hf O O O Hf Hf Hf O O O O O O Hf O Th Th O O Ra O O O Th O Th O O O Ra O Ra O O Ra", "tags": "01001000101100110111010010110011010010011000100000010010000101110110111111221222111211221221211221211122211212222211212222212122211111112111121211111111111111111111", "positions_angstrom": [[7.891, 5.193, 6.423], [9.246, 1.907, 10.776], [6.822, 0.282, 8.152], [1.609, 0.13, 8.103], [1.862, 2.083, 10.27], [0.536, 1.276, 5.981], [8.693, 3.921, 7.087], [8.406, 7.182, 8.124], [3.15, 7.025, 10.282], [0.491, 7.145, 8.016], [9.042, 4.752, 10.16], [7.803, 1.904, 9.934], [2.058, 3.404, 5.473], [9.74, 7.282, 9.063], [9.946, 6.079, 10.121], [7.042, 8.927, 10.04], [4.563, 2.6, 8.361], [2.748, 7.379, 11.806], [4.007, 6.44, 17.034], [7.632, 5.225, 10.689], [5.439, 8.671, 7.856], [0.722, 9.142, 10.987], [3.94, 5.146, 5.334], [1.858, 6.798, 5.743], [2.773, 4.635, 9.691], [4.308, 0.776, 6.033], [6.1, 5.618, 10.958], [1.165, 7.771, 11.797], [6.03, 9.64, 9.006], [7.02, 7.79, 5.95], [6.308, 9.928, 12.298], [1.008, 7.907, 19.064], [7.302, 1.797, 8.419], [10.097, 8.677, 9.878], [4.41, 7.724, 5.588], [0.564, 7.515, 6.42], [6.986, 8.553, 11.678], [9.622, 7.086, 5.792], [4.414, 2.258, 5.284], [2.891, 3.303, 10.619], [2.126, 9.716, 10.322], [1.221, 1.483, 8.905], [6.127, 2.892, 8.459], [3.434, 6.524, 6.07], [5.533, 4.375, 11.783], [3.928, 3.719, 7.407], [5.436, 10.142, 5.675], [4.317, 1.161, 7.624], [8.194, 6.815, 6.544], [3.628, 3.622, 5.818], [8.135, 2.38, 7.135], [2.868, 6.309, 13.012], [0.884, 2.815, 6.402], [3.536, 6.479, 7.68], [10.198, 1.27, 9.56], [1.424, 10.497, 6.481], [8.848, 4.271, 8.648], [2.868, 0.084, 5.745], [5.616, 8.594, 6.239], [1.485, 3.83, 14.625], [0.703, 9.109, 6.162], [6.12, 7.107, 11.68], [3.704, 0.815, 11.888], [4.775, 10.156, 9.925], [10.112, 3.799, 6.314], [4.235, 2.599, 9.939], [3.68, 5.934, 9.222], [1.507, 2.741, 7.918], [0.414, 10.179, 12.176], [3.477, 1.059, 14.48], [3.564, 9.957, 11.056], [5.26, 5.716, 9.537], [2.249, 2.527, 19.34], [8.212, 5.288, 18.624], [9.881, -0.332, 22.847], [8.133, 9.052, 22.56], [3.984, -0.007, 18.099], [6.381, 8.73, 24.372], [8.132, 6.328, 22.368], [8.128, 1.079, 22.36], [1.559, 5.776, 14.464], [0.806, 5.079, 18.732], [2.843, 5.043, 20.766], [4.63, 7.582, 23.949], [0.005, 6.868, 14.592], [6.59, 0.111, 20.55], [1.129, 7.584, 23.953], [1.129, 3.806, 22.562], [3.664, 8.697, 12.093], [4.63, 9.053, 22.557], [8.13, 2.33, 23.946], [8.57, 7.983, 19.262], [8.131, 3.803, 22.56], [8.662, 1.358, 12.146], [2.75, 9.138, 19.016], [2.881, 1.037, 24.316], [2.885, 6.288, 24.325], [5.885, 0.832, 16.215], [6.38, 4.917, 22.851], [1.129, 0.006, 18.553], [7.265, 0.913, 14.883], [10.012, 2.389, 20.5], [4.628, 3.805, 22.561], [6.377, 6.289, 24.32], [6.379, 1.038, 24.314], [7.82, 9.553, 14.898], [9.948, -0.265, 20.632], [4.626, 6.33, 22.365], [3.116, 7.584, 20.294], [4.628, 1.079, 22.36], [9.876, 1.036, 24.319], [1.13, 9.054, 22.56], [2.88, -0.332, 22.845], [1.127, 6.332, 22.37], [8.85, 0.376, 18.301], [9.554, 3.888, 19.245], [8.132, 7.582, 23.951], [9.975, 9.164, 18.648], [2.879, 8.73, 24.373], [1.126, 1.081, 22.363], [4.629, 2.33, 23.946], [9.882, 8.728, 24.376], [9.877, 6.286, 24.328], [1.148, 1.17, 20.248], [9.88, 4.92, 22.854], [1.312, 6.275, 20.255], [1.128, 2.332, 23.948], [6.382, -0.334, 22.845], [2.879, 4.92, 22.853], [8.284, 1.04, 20.175], [7.718, 2.741, 19.294], [1.802, 1.581, 16.476], [9.838, 5.384, 20.742], [7.801, 6.416, 20.188], [10.289, 0.986, 16.67], [4.576, 6.178, 20.237], [6.379, 3.478, 24.374], [6.252, 5.018, 20.745], [6.255, 2.244, 13.694], [2.74, -0.121, 20.672], [8.609, 1.877, 15.831], [9.879, 3.477, 24.376], [3.844, 1.095, 16.44], [2.878, 3.478, 24.376], [1.745, 1.608, 13.462], [9.745, 8.968, 14.084], [0.182, 0.556, 14.66], [10.1, 9.367, 16.613], [6.433, 8.99, 17.652], [3.97, 5.437, 18.349], [9.696, 3.497, 10.954], [10.31, 2.891, 17.642], [5.987, 1.562, 11.73], [8.415, 8.298, 12.355], [2.004, 3.706, 17.434], [5.342, 6.192, 16.188], [3.696, 7.943, 17.527], [4.163, 2.965, 16.896], [6.806, 3.853, 17.049], [6.057, 7.349, 19.677], [4.833, 2.156, 20.04], [2.704, 5.895, 16.088], [2.822, 3.416, 12.2], [4.674, 4.462, 14.148]]}, "run_times": ["melt and quench of 2 cells with the learned potential PET-MAD, 64 runs (164 atoms): 2,146 to 8,077 s each on 4 vCPUs (AMD EPYC, Intel Xeon).", "r²SCAN relaxation, 128 runs (164 atoms): 296 to 2,464 s each on 16 vCPUs (AMD EPYC, Intel Xeon).", "HSE06 single point, 4 runs (164 atoms): 992 to 1,272 s each on 16 vCPUs (Intel Xeon)."]}